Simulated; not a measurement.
{"formula": "LaPuCd2Sb2O2", "space_group": "P4mm", "property": "magnetic ordering temperature, exchange couplings and magnons", "method": {"name": "r²SCAN fit to collinear orders' energies, with a classical Monte Carlo", "program": "The DFT code and UppASD 6.0.2", "known_error": "Our tests had too few crystals with such spins to give its error."}, "notes": ["These values belong to the calculated collinear order, which may well not be the real one, and another order would have others.", "The couplings are from the energies of collinear orders, with the relaxed crystal held. 14 runs were made, in cells of up to 32 atoms. The k-meshes have 32 to 75 points.", "The Curie–Weiss temperature is much rougher than an ordering temperature, and can have the wrong sign where couplings compete.", "With the same couplings, quantum spins S would have mean-field and Curie–Weiss temperatures (S + 1)/S times as large as these classical ones.", "The remaining notes are on the crystal's structure and ground state.", "A partly filled 5f shell has several states in r²SCAN, and a calculation can end in one that is up to 0.1 eV per atom above the lowest, with another gap and another ranking of the magnetic orders.", "r²SCAN puts the filled 5f levels of plutonium too high and the empty ones too low, so the real gap may be much wider than r²SCAN's.", "The ground state's two gaps alone don't show whether spin–orbit coupling has inverted the bands.", "r²SCAN can choose the wrong magnetic order, or give one to a crystal that really has none."], "caution": "Some of these results are doubtful; see the notes after them.", "structure": {"cell": {"a": 4.322, "c": 9.72}, "sites": [["La", "1a", 0, 0, 0], ["Pu", "1b", 0.5, 0.5, 0.2192], ["Cd", "2c", 0.5, 0, 0.6127], ["Sb", "1a", 0, 0, 0.4149], ["Sb", "1b", 0.5, 0.5, 0.8152], ["O", "2c", 0.5, 0, 0.1182]], "relaxed_in": "r²SCAN", "starting_structure": "a calculated one from the Open Quantum Materials Database"}, "values": {"neel_temperature_K": null}, "ground_state": {"method": "r²SCAN", "program": "dft", "energy_above_hull_meV_per_atom": 32, "magnetic_order": "antiferromagnetic"}, "notes_on_the_results": {"notes": ["Because of the f moments of Pu, none of the figures below is given as a value.", "They are fitted to E = −Σ J e·e over pairs of unit vectors, so a positive J favours parallel spins. There are 4 couplings, out to 9.7 Å, which take in those of longer bonds. Of the couplings, 1 is too small to tell from none, and taken as none. The fit misses the energies by 0.40 meV per spin, where those energies span 47 meV per spin. The spins are Pu 5.0 μB, by the orders' net moments. Spin–orbit coupling is left out, and the functional describes the f moments of Pu badly, so what follows may be far from the truth. One of the orders lies 44 meV per spin below the calculated order.", "The chief couplings in meV, each with the first atom's number of such neighbours and how their spins lie: Pu–Pu −0.25 (4 at 4.32 Å, half opposed), −0.36 (4 at 6.11 Å, opposed), −11.2 (4 at 8.64 Å, parallel).", "All of one atom's couplings add up to: Pu −43.4 meV. In such a sum each counts as positive where it favours this order. In the model, parallel spins lie 1.9 meV per spin above this order, with the structure held.", "Cooled in UppASD, the model ends in a spiral or canted state, 44 meV per spin below this order. In that state the Pu–Pu pairs at 6.11 Å that are opposed in this order have a mean cosine of 0.00, and the Pu–Pu pairs at 8.64 Å that are parallel in this order have a mean cosine of −1.00.", "In a classical Monte Carlo (UppASD) the cooled state orders at 38 K, against 169 K in mean field. That state isn't the collinear order that was calculated. In two directions or three the order has next to no stiffness against a slow twist, since its couplings are weak there, or cancel. The Monte Carlo's figure then rests on what little holds the order together, and on the shape of the sample that was simulated, so it isn't given as a value. Whether and where the real crystal orders would also depend on quantum fluctuations and on the anisotropy, which is left out. The Curie–Weiss temperature is −183 K for these classical spins.", "The remaining notes are on the crystal's structure and ground state.", "The ground state's moments on plutonium are the spins alone, without the orbital moments that spin–orbit coupling brings. The real moments on plutonium, and their order, may be quite different, or they may vanish."]}, "run_times": {"this_property": ["r²SCAN single point, 10 runs (16 atoms, spin-polarised): from 71 s (50 k-points) to 3.1 min (60 k-points) on 4 vCPUs (Intel Xeon), summing to 21 min.", "r²SCAN single point, 4 runs (32 atoms, spin-polarised): from 2.2 min (32 k-points) to 13 min (45 k-points) on 16 vCPUs (Intel Xeon), summing to 33 min.", "UppASD, classical Heisenberg Monte Carlo temperature scan with the model's ground state (2 spins and 12 couplings per cell, supercells of some thousands of spins): 54 s on 16 vCPUs (AMD EPYC).", "Together these used 10 vCPU-hours."]}}